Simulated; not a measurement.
{"title": "Diffusion of Co through RhSi, by Rh vacancies", "series": ["Co in silicides, on a metal's site", "Guests in RhSi, on the Rh site"], "method": "Plane-wave PAW DFT in our DFT code, in a neutral periodic cell of the ideal crystal, of fixed size, at 0 K, with no zero-point energy or spin–orbit coupling. The learned potential PET-OMat-S 1.0 proposed starting structures, and gives none of the values. r²SCAN relaxed them with quicker settings: a 2×2×2 k-mesh, a smearing of 0.2 eV, coarser grids, larger cores for a host's late metals, and plane waves that fade out around 390 eV. r²SCAN's energies are single points at those structures, on a 6×6×5 mesh (interpolated from a coarser one) with that cutoff at 510 eV and a search for lower electronic and magnetic states, and are extrapolated from a smearing of 0.1 eV to none. PBEsol, RPBE and optB86b-vdW gave single points on the coarse mesh, with spin only where r²SCAN has moments and with those structures stretched to each one's own lattice, and take r²SCAN's correction for the mesh.", "search": "The potential found 13 forms and tried 61 paths between them. r²SCAN then made 17 relaxations, screened the saddles that could matter by single points, and made 16 climbing-image elastic bands, from bent starts. No saddle's vibrations were calculated. The search allows one vacancy, within 5.2 Å of the guest, and at most one host atom on a wrong site, so it leaves out clusters of vacancies. This is diffusion through the perfect lattice, while in a real film grain boundaries are often much faster.", "definitions": "The migration barrier is the highest saddle of the lowest path found on which the guest can travel without end, over the defect's lowest form. The pair has to travel as a whole, so the vacancy must also get round the guest, or leave it and come back. A binding energy is positive where the two attract. The activation energies are the highest saddle over the lone guest on its site, with and without the cost of making the vacancy, and hold at low temperature while few guests are paired. But where a vacancy costs less than the binding energy, most guests on these sites are paired in equilibrium, so the one with equilibrium vacancies counts from the pair, and equals the migration barrier. Clusters aren't allowed for. A guest that prefers another sort of site has to pay that difference too. A removed host atom goes to a reservoir at either of two limits. Each is where the host meets that pure element (face-centred cubic Rh; diamond-cubic Si) or, if that comes first, where the other element's vacancies cost nothing. Each method has its own limits, which are named as in r²SCAN. These are outer bounds, which ignore antisites, the host's other compounds and any that the guest would form. A relaxation volume is by how much the defect would swell the crystal at a fixed shape (which the bulk modulus also assumes), and directions are on the conventional cell's three axes.", "known_errors": "Against measurements, the main method's activation energies with equilibrium vacancies, taken at a pure element's chemical potential or midway between the two and not at these records' narrower limits, were 51% off on average (2.25 eV, and at worst 101% too high, for Mo in MoSi₂) for 10 cases in TiC, ZrC, NbC, NiAl, MoSi₂, TiSi₂, CoSi₂ and TiN, and 9 were too high. That misses our mark for the values. The other functionals erred alike. The cell's size and the search's limits explain a part. The rest, which wasn't tested, is probably that real samples are off stoichiometry, and diffuse by clusters of defects or along boundaries. So diffusion in a real film may be many decades faster. The barrier wasn't checked apart from the other terms. In tests, a final mesh 1.6 times as dense moved 9 barriers by 0.01 eV on average (0.4% of their size, and 0.03 eV at most), and 21 vacancies' formation energies by 0.03 eV on average (1.4% of their size, and 0.13 eV at most). Cells of twice the size moved 14 barriers by 0.09 eV on average (3.0% of their size, and 0.39 eV at most), and 12 vacancies' formation energies by 0.07 eV on average (2.3% of their size, and 0.29 eV at most). VASP in our DFT code's place moved 7 barriers by 0.01 eV on average (0.3% of their size, and 0.02 eV at most), and 4 vacancies' formation energies by 0.01 eV on average (0.3% of their size, and 0.02 eV at most). The search can miss a lower path or form. Of 53 routes that a test searched again, twice as hard and with other potentials, 4 ended with a saddle or a resting form over 0.1 eV lower, and 2 with one that much higher, by up to 23% of the barrier. Binding energies are less sure in proportion. The denser mesh moved 7 of them by 0.03 eV on average (9% of their size, and 0.06 eV at most), and the larger cells moved 10 by 0.04 eV (10%, and 0.14 eV at most).", "doubts": ["Some of these results are doubtful; see the notes after them."], "host": {"name": "RhSi", "structure": "MnP type", "space_group": "Pnma (62)", "r²SCAN lattice constants, Å": [5.545, 3.092, 6.376], "r²SCAN bulk modulus, GPa": 218, "supercell": "96 sites, at least 11.26 Å from their images", "formation energy, eV per atom": {"r²SCAN": -0.85, "PBEsol": -0.89, "RPBE": -0.79, "optB86b-vdW": -0.78}, "r²SCAN mean Bader charges, e": {"Rh": -0.81, "Si": 0.81}, "r²SCAN chemical potentials, in eV from the pure elements'": {"Rh-rich": {"Rh": 0.0, "Si": -1.69}, "Si-rich": {"Rh": -1.69, "Si": 0.0}}}, "values": {"migration barrier, eV": {"r²SCAN": 2.72, "PBEsol": 3.05, "RPBE": 2.67, "optB86b-vdW": 2.84}, "vacancy's formation energy, eV": {"against pure Rh": {"r²SCAN": 2.96, "PBEsol": 2.87, "RPBE": 2.72, "optB86b-vdW": 2.73}, "Rh-rich": {"r²SCAN": 2.96, "PBEsol": 2.87, "RPBE": 2.72, "optB86b-vdW": 2.73}, "Si-rich": {"r²SCAN": 1.27, "PBEsol": 1.1, "RPBE": 1.14, "optB86b-vdW": 1.16}}, "activation energy with equilibrium vacancies, eV": {"Rh-rich": {"r²SCAN": 5.54, "PBEsol": 5.81, "RPBE": 5.34, "optB86b-vdW": 5.52}, "Si-rich": {"r²SCAN": 3.85, "PBEsol": 4.04, "RPBE": 3.76, "optB86b-vdW": 3.95}}, "binding energy of the lowest pair, eV": {"r²SCAN": 0.15, "PBEsol": 0.11, "RPBE": 0.05, "optB86b-vdW": 0.05}, "activation energy at a fixed concentration of vacancies, eV": {"r²SCAN": 2.58, "PBEsol": 2.94, "RPBE": 2.62, "optB86b-vdW": 2.78}, "r²SCAN binding energy of a pair 4.51 Å apart, partly with the quicker settings, eV": 0.02, "the path's highest hop that moves the guest": {"in which": "the guest moves 2.99 Å", "its top over the lowest pair, eV": {"r²SCAN": 2.68, "PBEsol": 3.24, "RPBE": 2.67, "optB86b-vdW": 2.89}}, "directions": "That barrier is for travel along [0 1 0] or any equivalent. A vacancy that goes further than 5.2 Å from the guest wasn't tried, and might open more directions at that barrier.", "migration barrier within the (0 0 1) plane or any equivalent (an upper bound), eV": {"r²SCAN": 3.17, "PBEsol": 3.05, "RPBE": 2.69, "optB86b-vdW": 2.84}, "migration barrier in all three dimensions (an upper bound), eV": {"r²SCAN": 3.41, "PBEsol": 3.29, "RPBE": 2.91, "optB86b-vdW": 2.98}, "agreement": "r²SCAN, PBEsol, RPBE and optB86b-vdW put the migration barrier from 2.67 to 3.05 eV, a spread of 14% of r²SCAN's value."}, "rates": {"about": "Each is log₁₀ of a rate in s⁻¹, as ν exp(−E/kT) with that functional's energy. ν is 3.5 THz, the frequency in a sine-shaped well of the limiting hop's r²SCAN height, length and mass. That leaves out the entropy and the number of equivalent hops, which can add two or more decades, and an error of 0.1 eV is 0.75 decades at 400 °C.", "one pair's passages over the highest saddle": {"100 °C": {"r²SCAN": -24.2, "PBEsol": -28.6, "RPBE": -23.5, "optB86b-vdW": -25.8}, "400 °C": {"r²SCAN": -7.8, "PBEsol": -10.3, "RPBE": -7.5, "optB86b-vdW": -8.7}, "800 °C": {"r²SCAN": -0.2, "PBEsol": -1.8, "RPBE": -0.0, "optB86b-vdW": -0.8}}}, "the lowest form, in r²SCAN": {"form": "The guest is on a site of Rh, 0.01 Å from its centre. Empty site: Rh (4.1 Å from the guest).", "guest's nearest atoms' distances, Å": {"Si": [2.36, 2.37, 2.39, 2.48, 2.48, 2.48], "Rh": [2.8, 2.82, 2.98, 2.98]}, "guest's Bader charge, e": -0.04, "guest's Bader volume, Å³": 11.8, "guest's moment, μB": 1.25, "relaxation volume, Å³": -7.6, "guest's moment in the other methods, μB": {"PBEsol": 0.23, "RPBE": 0.67, "optB86b-vdW": 0.33}, "atoms around the guest (x y z from it, Å)": "Si -1.04 1.48 1.51; Si -1.03 -1.52 1.50; Si -1.75 0.00 -1.64; Si 0.96 0.09 2.28; Si 1.72 1.53 -0.91; Si 1.72 -1.54 -0.92; Rh 2.73 -0.01 0.60; Rh -2.76 -0.01 0.59; Rh -0.03 1.52 -2.56; Rh -0.03 -1.52 -2.57; Rh -0.01 3.08 0.01; Rh 0.00 -3.09 -0.01"}, "the highest saddle, in r²SCAN": {"on a hop in which": "an atom of Rh moves 3.12 Å", "that atom's nearest atoms' distances, Å": {"Si": [2.21, 2.27, 2.46, 2.46], "Co": [2.63]}, "guest's nearest atoms' distances, Å": {"Si": [2.29, 2.29, 2.33, 2.43, 2.43, 2.46], "Rh": [2.63, 2.78, 2.79]}, "guest's Bader charge, e": -0.32, "guest's Bader volume, Å³": 12.0, "guest's moment, μB": 0.71, "relaxation volume, Å³": -1.6, "atoms around the guest (x y z from it, Å)": "Si -1.00 -1.54 1.37; Si -1.00 1.54 1.37; Si 1.02 0.00 2.09; Si 1.58 -1.44 -1.15; Si 1.58 1.44 -1.15; Si -1.83 0.00 -1.66; Rh 0.23 0.00 -2.62; Rh -2.74 0.00 0.48; Rh 2.76 0.00 0.41; Rh 0.04 3.10 -0.18; Rh 0.04 -3.10 -0.18"}, "path": {"about": "Energies here are r²SCAN's with the quicker settings, over form A, which is the lowest with the final ones. These hops can be repeated without end, and each round advances the guest by 1.55 Å along [0 1 0] on average.", "forms": {"A": {"energy, eV": 0.0, "form": "The guest is on a site of Rh, 0.01 Å from its centre. Empty site: Rh (4.1 Å from the guest)."}, "B": {"energy, eV": 0.19, "form": "The guest is on a site of Rh, 0.02 Å from its centre. Empty site: Rh (3.0 Å from the guest)."}}, "hops": [{"from": "B", "to": "B", "in which": "the guest moves 2.99 Å", "top, eV": 2.63}, {"from": "B", "to": "B", "in which": "an atom of Rh moves 3.12 Å", "top, eV": 2.72}]}, "notes_on_the_results": {"doubts": ["A host atom's hop limits the path, and atoms can take wrong sites well under its top. Cycles with two host atoms on wrong sites weren't tried, so the barrier is an upper bound."]}, "run_times": ["r²SCAN relaxation of the perfect supercell, in our DFT code (96 atoms): 36 s on 16 vCPUs (AMD EPYC).", "r²SCAN single points at the full cutoff, on the fine mesh with a search for lower electronic states, and on the coarse mesh, in our DFT code, 12 runs (95 to 96 atoms): 28 to 83 s each on one H100.", "single points in PBEsol, RPBE, optB86b-vdW, in our DFT code, 4 runs (95 to 96 atoms): 10 to 173 s each on one H100.", "relaxations of a reference crystal or molecule in each functional, in our DFT code, 8 runs (1 to 8 atoms): 6 to 96 s each on 8 vCPUs (AMD EPYC, AMD EPYC 9755).", "a search for forms and paths with the learned potential PET-OMat-S 1.0, which only proposes structures (95 atoms): 396 s on 8 vCPUs (AMD EPYC).", "a stretch of the search for the lowest path, which is many r²SCAN relaxations and elastic bands, in our DFT code (95 atoms): 568 s on one H100.", "a search for single sites' forms with the learned potential PET-OMat-S 1.0, which only proposes structures, 2 runs (95 to 96 atoms): 70 to 259 s each on 4 vCPUs (AMD EPYC, Intel Xeon).", "r²SCAN relaxations of one site, in our DFT code, 2 runs (95 to 96 atoms): 76 to 177 s each on 8 vCPUs (AMD EPYC, AMD EPYC 9755)."]}